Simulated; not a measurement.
{"title": "H* + H* → H₂(g), at two neighbouring atoms of a step's edge (Si–H and Si–H) on H-covered Si(001)-2×1 with unrebonded SB steps", "sort": "recombinative desorption", "process": "epitaxy on Si from the vapour, or its doping, pretreatment or contamination", "equation": "H* + H* → H₂(g)", "surface": "H-covered Si(001)-2×1 with unrebonded SB steps: a strip of the top layer, three dimers long, that repeats every eight surface spacings. The steps cross its dimer rows, and each atom of their edges keeps a dangling bond. Each dangling bond bears H. The site is two neighbouring atoms of a step's edge (Si and Si), which each bear H. In the equation, * marks a group on the surface.", "series": [{"series": "recombinative desorption, as the face changes (reaction: H* + H* → H₂(g); crystal: Si; cover of the other sites: H)", "what_changes": "the face", "here": "(001)-2×1 with unrebonded SB steps, at two neighbouring atoms of a step's edge (Si–H and Si–H)"}, {"series": "recombinative desorption, as the reaction changes (crystal: Si; face: (001)-2×1 with unrebonded SB steps; cover of the other sites: H; site: two neighbouring atoms of a step's edge)", "what_changes": "the reaction", "here": "H* + H* → H₂(g), at two neighbouring atoms of a step's edge (Si–H and Si–H)"}, {"series": "recombinative desorption, as the site's atoms change (reaction: H* + H* → H₂(g); crystal: Si; face: (001)-2×1 with unrebonded SB steps; cover of the other sites: H; site: two neighbouring atoms of a step's edge)", "what_changes": "the site's atoms", "here": "at two neighbouring atoms of a step's edge (Si–H and Si–H)"}], "method": {"slab": "The slab has 7 atomic layers, and was built at the bulk's r²SCAN+rVV10 lattice constants. Its lowest two layers are held, as is the underside's ending of H. The top's reconstruction and cover were chosen, and weren't tested against others. For this record DFT relaxed all but the 128 held atoms of the slab's 304 (Si₂₀₄H₁₀₀), in a periodic cell of 15.37 by 30.75 Å at 90° (4.73 nm²) that is 22.5 Å high.", "dft": "Plane-wave PAW DFT in our DFT code, with a cutoff of 510 eV (around which the plane waves fade out), the single k-point (0.25, 0.25), Gaussian smearing of 0.02 eV and a dipole correction. Each gas is one molecule in a box, at the same cutoff. Structures were converged on r²SCAN+rVV10's own forces, to 0.03 eV/Å unless a doubt says otherwise, by our optimiser, in which a learned potential only chooses the next point. Each energy is then a single point with a search for lower electronic states, magnetic ones included. The values in HSE06-D3(BJ), rev-vdW-DF2 and RPBE are such single points on r²SCAN+rVV10's structures, and not those methods' own minima or saddles. RPBE has no dispersion term, so can put a state that dispersion binds, as it does a large adsorbed molecule, far too high.", "search": "Paths were searched with the potential PET-MAD (PET-MAD-S 1.6, learned from r²SCAN without spin), with D3(BJ) added. From 1 choice of reacting atoms it relaxed 95 poses with the bonds half made, tried to climb from 1 of them to saddles, and drove the bonds from 10 other starts, and found 11 paths, repeats included. One of the lowest paths was then tried in DFT. Each saddle has a negative curvature in DFT, and was followed down on both sides. A lower path, or another reaction altogether, may exist.", "zero_point_terms": "They are harmonic, from the vibrations of 11 atoms at and around the reacting bonds, with all the others held. Each is for r²SCAN+rVV10's own states, and needn't suit a method whose value is between others.", "warnings": "The optimiser's points go through the program's interface for dynamics, which can warn of a trajectory's energy whenever the search jumps to an unrelated structure. A real change of electronic state at a given structure shows against its single point, and is then listed as a doubt."}, "known_errors": ["This sort of step missed our check against measurements. Against 6 measured barriers to the desorption of H₂ from Si, Ge and diamond, and of HCl and HBr from Ge, with zero-point terms added and the lowest of our mechanisms for each, r²SCAN+rVV10 was off by 0.33 eV on average (15% of their mean size), and too high in 4. On the same structures the error was 0.34 eV (15%) in HSE06-D3(BJ), 0.43 eV (19%) in rev-vdW-DF2, 0.49 eV (21%) in RPBE. Of 8 differences over 0.3 eV between those cases, r²SCAN+rVV10 had the right sign in 8, and was off by 0.63 eV (39%) on average. Most of the references rest on desorption peaks with an assumed prefactor, and are uncertain by about 15%. The largest misses, on diamond, are each for one mechanism. ", "In 94 random steps of this kind, a second search with two to four times the tries found a path more than 0.1 eV lower, or one with no barrier, in 6, where barriers averaged 1.0 eV. Six slower ones hadn't ended, and neither search can find a mechanism that wasn't among its routes.", "On our structures, mostly of non-metals, VASP's single points repeated 133 of r²SCAN+rVV10's barriers to 0.008 eV on average (1% of their mean size), and 159 reaction energies to 0.012 eV (1%). A finer k-mesh moved such values by under 0.01 eV on average (under 1%), and by 0.17 eV at most.", "Energies are electronic ones, extrapolated to no smearing, with no zero-point, thermal or entropy terms and no spin–orbit coupling. They hold for this slab and coverage, and the slab's size wasn't varied for this case."], "doubts": ["Some of these results are doubtful; see the notes after them."], "reacting_bonds": {"site_and_mechanism": "the two groups join and leave", "bonds_to_form": ["H303–H304"], "bonds_to_break": ["Si27–H303", "Si28–H304"]}, "outcome": "One saddle was found on the path.", "values": [{"quantity": "barrier", "definition": "The energy of the saddle less that of the surface before the step.", "eV": {"r²SCAN+rVV10": 2.41, "HSE06-D3(BJ)": 2.39, "rev-vdW-DF2": 2.21, "RPBE": 2.28}, "agreement": "The slab's 3 methods with dispersion span 0.20 eV, or 8% of r²SCAN+rVV10's value.", "zero_point_term_to_add_eV": {"r²SCAN+rVV10": -0.11}}, {"quantity": "reverse barrier", "definition": "The energy of the saddle less that of the path's end.", "eV": {"r²SCAN+rVV10": 0.17, "HSE06-D3(BJ)": 0.15, "rev-vdW-DF2": 0.02, "RPBE": 0.21}, "agreement": "The slab's 3 methods with dispersion span 0.15 eV, or 88% of r²SCAN+rVV10's value.", "zero_point_term_to_add_eV": {"r²SCAN+rVV10": 0.03}}, {"quantity": "largest rise", "definition": "Each method's own largest rise from one state to a later one, between the reactants and the products, among the states that it calculated. In r²SCAN+rVV10 it's from the surface before the step to the saddle.", "eV": {"r²SCAN+rVV10": 2.41, "HSE06-D3(BJ)": 2.39, "rev-vdW-DF2": 2.25, "RPBE": 2.28}, "agreement": "The slab's 3 methods with dispersion span 0.16 eV, or 7% of r²SCAN+rVV10's value.", "zero_point_term_to_add_eV": {"r²SCAN+rVV10": -0.11}}, {"quantity": "reaction energy", "definition": "The energy of the products apart less that of the surface before the step. It's negative where the step releases energy. The surface after is the lowest of 3 relaxed forms.", "eV": {"r²SCAN+rVV10": 2.28, "HSE06-D3(BJ)": 2.32, "rev-vdW-DF2": 2.25, "RPBE": 2.04}, "agreement": "The slab's 3 methods with dispersion agree on the sign, and span 0.07 eV, or 3% of r²SCAN+rVV10's value. RPBE, without dispersion, has the same sign as r²SCAN+rVV10.", "zero_point_term_to_add_eV": {"r²SCAN+rVV10": -0.15}}, {"quantity": "reaction energy before anything leaves", "definition": "The energy of the path's end less that of the surface before the step.", "eV": {"r²SCAN+rVV10": 2.24, "HSE06-D3(BJ)": 2.24, "rev-vdW-DF2": 2.2, "RPBE": 2.07}, "agreement": "The slab's 3 methods with dispersion agree on the sign, and span 0.04 eV, or 2% of r²SCAN+rVV10's value. RPBE, without dispersion, has the same sign as r²SCAN+rVV10.", "zero_point_term_to_add_eV": {"r²SCAN+rVV10": -0.13}}, {"quantity": "desorption energy of what leaves", "definition": "The energy of the products apart less that of the path's end. It includes the surface's relaxation afterwards, and no barrier to it was searched for.", "eV": {"r²SCAN+rVV10": 0.04, "HSE06-D3(BJ)": 0.08, "rev-vdW-DF2": 0.06, "RPBE": -0.03}, "agreement": "The slab's 3 methods with dispersion agree on the sign, and span 0.04 eV.", "zero_point_term_to_add_eV": {"r²SCAN+rVV10": -0.02}}], "rate_constants": {"about": "log₁₀ of rates in s⁻¹ over one saddle at one site, by harmonic transition-state theory. Each takes its method's energies, and r²SCAN+rVV10's quantum vibrations of the atoms that the zero-point terms cover, with those under 50 cm⁻¹ raised to that. The spread is that of the methods with dispersion. It isn't the whole error, since tunnelling, other paths, anharmonic motion and the other atoms' entropy are left out. None is given where a barrier is too low for the theory, or from a molecule that the method binds by under 3kT. They haven't been checked against measurements, and aren't rates of growth or etching.", "tables": [{"of": "From the surface before the step over the saddle.", "rates": [{"celsius": 400, "log10_per_second": {"r²SCAN+rVV10": -3.7, "HSE06-D3(BJ)": -3.6, "rev-vdW-DF2": -2.2, "RPBE": -2.8}, "spread_in_decades": 1.5}, {"celsius": 600, "log10_per_second": {"r²SCAN+rVV10": 0.4, "HSE06-D3(BJ)": 0.5, "rev-vdW-DF2": 1.5, "RPBE": 1.1}, "spread_in_decades": 1.1}, {"celsius": 800, "log10_per_second": {"r²SCAN+rVV10": 2.9, "HSE06-D3(BJ)": 3.0, "rev-vdW-DF2": 3.8, "RPBE": 3.5}, "spread_in_decades": 0.9}, {"celsius": 1000, "log10_per_second": {"r²SCAN+rVV10": 4.7, "HSE06-D3(BJ)": 4.8, "rev-vdW-DF2": 5.5, "RPBE": 5.2}, "spread_in_decades": 0.8}]}]}, "states": {"about": "All of these are r²SCAN+rVV10's, unless a key names another method. An atom's number is its place in the cell, and a bonded neighbour is any atom within about 1.3 times the sum of the covalent radii, which at a saddle can be a mere contact. Energies count from the surface before the step, with any arriving gas far away. An imaginary wavenumber is from DFT's curvature along a direction that the optimiser's model gave, so its size is a lower limit. Stiff vibrations are the harmonic ones above 1300 cm⁻¹, of the atoms around the reacting bonds alone. Bader's charges are left out where their basins were doubtful, and on a slab with covalent bonds between like atoms, where their signs can mislead. Löwdin's are on another scale, and are too positive by the electrons that their orbitals miss, as their mean shows. Atoms' moments are Hirshfeld's. A slab's gap and edges are those of the whole thin slab at its k-points, surface states and underside included, so they aren't the material's own. Those points omit Γ, so they can overstate even the slab's gap, and serve only to compare states. Where a molecule has no bound empty level, its LUMO is a state of its box. The dipole is the whole cell's, and is positive where its positive end is on top.", "in_order": [{"state": "the surface before the step", "is": "a minimum", "energy_eV": 0.0, "lengths_Å": {"H303–H304": 3.67, "Si27–H303": 1.5, "Si28–H304": 1.5}, "stiff_vibrations_per_cm": [2136, 2138, 2158, 2165], "bonded_neighbours_Å": {"Si27": "H303 1.50, Si59 2.34, Si3 2.36, Si58 2.36", "Si28": "H304 1.50, Si59 2.34, Si4 2.36, Si60 2.36", "H303": "Si27 1.50", "H304": "Si28 1.50"}, "loewdin_charges_e": {"Si27": 0.14, "Si28": 0.14, "H303": -0.05, "H304": -0.05, "mean of all atoms": 0.04}, "gap_eV": {"r²SCAN+rVV10": 1.98, "HSE06-D3(BJ)": 2.43}, "band_edges_from_the_vacuum_eV": {"r²SCAN+rVV10": {"highest_filled": -5.4, "lowest_empty": -3.42}, "HSE06-D3(BJ)": {"highest_filled": -5.65, "lowest_empty": -3.22}}, "dipole_e_Å": 0.44}, {"state": "the path's start", "is": "a minimum", "energy_eV": 0.0, "lengths_Å": {"H303–H304": 3.66, "Si27–H303": 1.5, "Si28–H304": 1.5}}, {"state": "the saddle", "is": "a saddle", "energy_eV": 2.41, "lengths_Å": {"H303–H304": 0.82, "Si27–H303": 2.2, "Si28–H304": 2.19}, "angles_deg": {"Si27–H303–H304": 130, "Si28–H304–H303": 130}, "imaginary_wavenumber_per_cm": 497, "stiff_vibrations_per_cm": [2156, 2162, 2804], "bonded_neighbours_Å": {"Si27": "Si59 2.32, Si3 2.35, Si58 2.36", "Si28": "Si59 2.32, Si4 2.35, Si60 2.36", "H303": "H304 0.82", "H304": "H303 0.82"}, "loewdin_charges_e": {"Si27": 0.01, "Si28": 0.01, "H303": 0.01, "H304": 0.01, "mean of all atoms": 0.04}, "moments_muB": {"cell": 0.0, "Si28": 0.35, "Si27": -0.35}, "gap_eV": {"r²SCAN+rVV10": 1.19, "HSE06-D3(BJ)": 1.53}, "dipole_e_Å": 0.42}, {"state": "the path's end", "is": "a minimum", "energy_eV": 2.24, "lengths_Å": {"H303–H304": 0.74, "Si27–H303": 3.47, "Si28–H304": 3.49}, "stiff_vibrations_per_cm": [2155, 2162, 4386], "bonded_neighbours_Å": {"Si27": "Si59 2.33, Si3 2.34, Si58 2.35", "Si28": "Si59 2.33, Si4 2.34, Si60 2.35", "H303": "H304 0.74", "H304": "H303 0.74"}, "loewdin_charges_e": {"Si27": 0.01, "Si28": 0.01, "H303": 0.03, "H304": 0.03, "mean of all atoms": 0.04}, "moments_muB": {"cell": -2.0, "Si27": -0.58, "Si28": -0.58}, "gap_eV": {"r²SCAN+rVV10": 1.12, "HSE06-D3(BJ)": 1.46}, "dipole_e_Å": 0.43}, {"state": "the surface after the step", "is": "a minimum", "stiff_vibrations_per_cm": [2159, 2165], "bonded_neighbours_Å": {"Si27": "Si59 2.32, Si3 2.34, Si58 2.35", "Si28": "Si59 2.32, Si4 2.34, Si60 2.35"}, "loewdin_charges_e": {"Si27": 0.01, "Si28": 0.01, "mean of all atoms": 0.04}, "moments_muB": {"cell": -2.0, "Si27": -0.59, "Si28": -0.59}, "gap_eV": {"r²SCAN+rVV10": 1.12, "HSE06-D3(BJ)": 1.45}, "band_edges_from_the_vacuum_eV": {"r²SCAN+rVV10": {"highest_filled": -5.06, "lowest_empty": -3.94}, "HSE06-D3(BJ)": {"highest_filled": -5.25, "lowest_empty": -3.8}}, "dipole_e_Å": 0.43}, {"state": "the leaving gas", "is": "a molecule of H₂", "lengths_Å": {"H303–H304": 0.74}, "stiff_vibrations_per_cm": [4431], "bonded_neighbours_Å": {"H303": "H304 0.74", "H304": "H303 0.74"}, "loewdin_charges_e": {"H303": 0.04, "H304": 0.04, "mean of all atoms": 0.04}, "homo_lumo_gap_eV": {"r²SCAN+rVV10": 10.91, "HSE06-D3(BJ)": 11.48}}]}, "structures": {"about": "Positions in Å of the reacting groups and the atoms that hold them, with the vacuum along +z. The slab is periodic in its plane, so two bonded atoms may be printed a cell apart. The minima and saddles are r²SCAN+rVV10's.", "the path's start": "Si3 8.40 15.39 15.00; Si4 10.81 15.39 15.00; Si27 7.76 13.48 13.77; Si28 11.46 13.48 13.77; Si58 5.77 13.48 12.50; Si59 9.61 13.38 12.33; Si60 13.45 13.48 12.50; H303 7.78 12.26 14.64; H304 11.44 12.26 14.64", "the saddle": "Si3 8.40 15.38 14.98; Si4 10.81 15.38 14.98; Si27 7.79 13.49 13.72; Si28 11.42 13.50 13.72; Si58 5.77 13.46 12.51; Si59 9.61 13.41 12.29; Si60 13.45 13.45 12.51; H303 9.21 12.25 14.87; H304 10.02 12.25 14.86", "the path's end": "Si3 8.40 15.38 15.01; Si4 10.81 15.38 15.01; Si27 7.75 13.52 13.74; Si28 11.47 13.53 13.73; Si58 5.76 13.48 12.50; Si59 9.61 13.37 12.34; Si60 13.46 13.48 12.49; H303 9.23 11.65 16.27; H304 9.97 11.65 16.27"}, "notes_on_the_results": {"doubts": ["The total spin changes between the saddle and the path's end. The crossing between the spin states wasn't calculated, and may lie higher or slow the step.", "The program warned of the electronic state or energy of the path's end (changed order)."]}, "run_times": ["relaxations with the learned potential PET-MAD and D3(BJ) (304 atoms): 45 s on 8 vCPUs (AMD EPYC).", "search for the step's paths with the learned potential PET-MAD and D3(BJ) (304 atoms): 1,228 s on 16 vCPUs (AMD EPYC).", "r²SCAN+rVV10 relaxation in our DFT code, with the learned potential PET-MAD choosing the steps, 5 runs (302 to 304 atoms): 93 to 986 s each on 16 vCPUs (AMD EPYC).", "a run of our DFT code that needed more memory, 8 runs (302 to 304 atoms): 147 to 944 s each on 16 vCPUs (AMD EPYC, Intel Xeon).", "r²SCAN+rVV10 single point in our DFT code, with a search for lower electronic states, 7 runs (302 to 304 atoms): 135 to 679 s each on 32 vCPUs (AMD EPYC).", "r²SCAN+rVV10 search for saddles and their ends in our DFT code, with the learned potential PET-MAD choosing the steps, 2 runs (304 atoms): 3,178 to 5,571 s each on 16 vCPUs (AMD EPYC, Intel Xeon).", "r²SCAN+rVV10 single point in our DFT code, with a search for lower electronic states, 4 runs (302 to 304 atoms): 604 to 1,312 s each on 16 vCPUs (AMD EPYC, Intel Xeon).", "r²SCAN+rVV10 relaxation of a molecule in our DFT code, with the learned potential PET-MAD choosing the steps (2 atoms): 10 s on 8 vCPUs (AMD EPYC).", "r²SCAN+rVV10 single point of a molecule in our DFT code, with a search for lower electronic states (2 atoms): 14 s on 8 vCPUs (AMD EPYC).", "rev-vdW-DF2 single point of a molecule in our DFT code, with a search for lower electronic states (2 atoms): 10 s on 8 vCPUs (AMD EPYC).", "RPBE single point of a molecule in our DFT code, with a search for lower electronic states (2 atoms): 8 s on 8 vCPUs (AMD EPYC).", "HSE06-D3(BJ) single point of a molecule in our DFT code, with a search for lower electronic states (2 atoms): 13 s on 8 vCPUs (AMD EPYC).", "rev-vdW-DF2 single point in our DFT code, with a search for lower electronic states (304 atoms): 211 s on 16 vCPUs (AMD EPYC).", "RPBE single point in our DFT code, with a search for lower electronic states (304 atoms): 149 s on 16 vCPUs (AMD EPYC).", "HSE06-D3(BJ) single point in our DFT code, with a search for lower electronic states (304 atoms): 50 s on one H200.", "rev-vdW-DF2 single points on 3 structures in our DFT code, with a search for lower electronic states (304 atoms): 2,248 s on 16 vCPUs (AMD EPYC).", "RPBE single points on 3 structures in our DFT code, with a search for lower electronic states (304 atoms): 1,937 s on 16 vCPUs (AMD EPYC).", "HSE06-D3(BJ) single points on 3 structures in our DFT code, with a search for lower electronic states (304 atoms): 124 s on one H200.", "r²SCAN+rVV10 force constants by finite differences in our DFT code (302 atoms): 2,487 s on 32 vCPUs (AMD EPYC).", "r²SCAN+rVV10 force constants by finite differences in our DFT code, 3 runs (304 atoms): 2,859 to 19,869 s each on 16 vCPUs (AMD EPYC, Intel Xeon).", "r²SCAN+rVV10 force constants by finite differences in our DFT code (2 atoms): 27 s on 8 vCPUs (AMD EPYC)."]}